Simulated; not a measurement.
{"material": "amorphous Al₀.₈Lu₀.₂O₁.₅ on GaN", "family": "amorphous insulators on GaN and silicon carbide", "design": {"channel": "GaN", "host": "Al", "guest": "Lu", "share": 0.2, "nitrogen": 0}, "what": "one periodic stack of amorphous Al₀.₈Lu₀.₂O₁.₅ and GaN(0001), with two interfaces", "formula": "Al40Ga120Lu10H18N120O84", "method": "Quenched from the melt with the learned potential PET-MAD, and partly relaxed in r²SCAN with the channel's inner planes held. The barriers use this stack's line-up, HSE06 edges for the channel, and dielectric-dependent PBE0 edges for the vibrating glass. The channel is two mirrored halves, whose backs are capped with hydrogen and face each other across a gap.", "check_against_measurements": {"summary": "Barriers for holes were compared with 18 photoemission values from three groups, mostly of simple oxides on GaN. A change of insulator within one group's values was 0.63 eV off, against 1.03 eV for predicting no change, but among the metal oxides alone it was hardly better than predicting no change. Barriers for electrons failed the same check (1.6 eV off, no better than no change), and oxynitrides, the interface's own dipole and the other properties are unchecked.", "properties": {"barrier for holes": {"bar": "missed, with an error in a change of 0.63 eV, where 0.5 was allowed and predicting no change gives 1.03", "least_change_taken_as_resolved": "0.65 eV"}}, "failed": {"barrier for electrons": "an error in a change of 1.63 eV, against a bar of 0.50 and 1.60 for predicting no change"}}, "known_limit": "Against 12 measured cases on GaN and SiC, ten of this method's conduction edges were within about 0.8 eV, as often high as low. MgO's was about 3 eV too low, and that of an oxide of Al and Ti 1.5 eV too high. So a change in the barrier for electrons between insulators was no better than predicting none.", "caveats": ["By our own rule, a cell is partly crystallised if its cations' strongest Bragg peak is over half a perfect crystal's. Glassy ones have 0.15 to 0.4 of it, and some lie between.", "The hybrid's gaps of these glasses can miss those of real films by about 2 eV either way. Silica's is 9.9 eV against a measured 8.9 (Afanas'ev and Stesmans, 2000), and MgO's barriers on GaN are 2.3 eV for holes and 0.1 for electrons, against a measured 1.2 and 2.8 (Supardan and colleagues, 2019)."], "against_photoemission": "This very pair wasn't compared. In the check's Al₂O₃ on GaN, the insulator's conduction edge over the channel's valence edge is 0.13 eV above the median of 3 series of measurements (whose values span 0.8 eV), and the barrier for holes is within 0.1 eV of the median of 2 series of measurements (whose values span 0.8 eV). This design may miss by another amount.", "quench_ps": 13.8, "partly_crystallised": false, "strongest_bragg_peak_of_the_cations": 0.243, "barriers_ev": {"electrons": 1.972, "holes": 1.769}, "r2scan_gap_at_one_k_point_ev": 2.096, "largest_force_left_ev_angstrom": 0.082, "structure_from_learned_potential": {"lattice_angstrom": [[9.567, 5.524, 0.0], [-9.567, 5.524, 0.0], [0.0, 0.0, 45.974]], "sites_fractional": [["Ga", 0.9967, 0.4963, 0.6075], ["Ga", 0.1652, 0.8312, 0.6099], ["Ga", 0.0033, 0.001, 0.6121], ["Ga", 0.1656, 0.3288, 0.6066], ["Ga", 0.3292, 0.6605, 0.6089], ["Ga", 0.3363, 0.1701, 0.6122], ["Ga", 0.5091, 0.5011, 0.6109], ["Ga", 0.6682, 0.8321, 0.61], ["Ga", 0.4976, 0.9874, 0.615], ["Ga", 0.666, 0.3283, 0.6106], ["Ga", 0.8366, 0.6658, 0.6091], ["Ga", 0.8313, 0.1609, 0.6101], ["N", 0.1645, 0.6644, 0.595], ["N", 0.3364, 0.0, 0.5994], ["N", 0.1689, 0.163, 0.5961], ["N", 0.3387, 0.4977, 0.5966], ["N", 0.4989, 0.8278, 0.5967], ["N", 0.5018, 0.3323, 0.5964], ["N", 0.6708, 0.6673, 0.5959], ["N", 0.836, 0.9959, 0.5964], ["N", 0.6599, 0.1574, 0.5977], ["N", 0.8305, 0.4962, 0.5958], ["N", 0.0019, 0.8348, 0.5964], ["N", 0.9963, 0.3294, 0.5951], ["Ga", 0.1665, 0.6668, 0.5531], ["Ga", 0.3349, 0.0007, 0.5553], ["Ga", 0.167, 0.165, 0.5538], ["Ga", 0.3351, 0.5003, 0.5538], ["Ga", 0.5003, 0.8337, 0.5542], ["Ga", 0.5, 0.3331, 0.5542], ["Ga", 0.667, 0.6668, 0.5537], ["Ga", 0.8342, 0.9993, 0.5541], ["Ga", 0.6649, 0.1647, 0.5548], ["Ga", 0.8323, 0.4993, 0.5534], ["Ga", 0.0004, 0.8342, 0.554], ["Ga", 0.9987, 0.3324, 0.5531], ["N", 0.0, 0.5, 0.5399], ["N", 0.1667, 0.8333, 0.5399], ["N", 0.0, 0.0, 0.5399], ["N", 0.1667, 0.3333, 0.5399], ["N", 0.3333, 0.6667, 0.5399], ["N", 0.3333, 0.1667, 0.5399], ["N", 0.5, 0.5, 0.5399], ["N", 0.6667, 0.8333, 0.5399], ["N", 0.5, 0.0, 0.5399], ["N", 0.6667, 0.3333, 0.5399], ["N", 0.8333, 0.6667, 0.5399], ["N", 0.8333, 0.1667, 0.5399], ["Ga", 0.0, 0.5, 0.4973], ["Ga", 0.1667, 0.8333, 0.4973], ["Ga", 0.0, 0.0, 0.4973], ["Ga", 0.1667, 0.3333, 0.4973], ["Ga", 0.3333, 0.6667, 0.4973], ["Ga", 0.3333, 0.1667, 0.4973], ["Ga", 0.5, 0.5, 0.4973], ["Ga", 0.6667, 0.8333, 0.4973], ["Ga", 0.5, 0.0, 0.4973], ["Ga", 0.6667, 0.3333, 0.4973], ["Ga", 0.8333, 0.6667, 0.4973], ["Ga", 0.8333, 0.1667, 0.4973], ["N", 0.1667, 0.6667, 0.4834], ["N", 0.3333, 1.0, 0.4834], ["N", 0.1667, 0.1667, 0.4834], ["N", 0.3333, 0.5, 0.4834], ["N", 0.5, 0.8333, 0.4834], ["N", 0.5, 0.3333, 0.4834], ["N", 0.6667, 0.6667, 0.4834], ["N", 0.8333, 1.0, 0.4834], ["N", 0.6667, 0.1667, 0.4834], ["N", 0.8333, 0.5, 0.4834], ["N", 0.0, 0.8333, 0.4834], ["N", 1.0, 0.3333, 0.4834], ["Ga", 0.1667, 0.6667, 0.4408], ["Ga", 0.3333, 1.0, 0.4408], ["Ga", 0.1667, 0.1667, 0.4408], ["Ga", 0.3333, 0.5, 0.4408], ["Ga", 0.5, 0.8333, 0.4408], ["Ga", 0.5, 0.3333, 0.4408], ["Ga", 0.6667, 0.6667, 0.4408], ["Ga", 0.8333, 1.0, 0.4408], ["Ga", 0.6667, 0.1667, 0.4408], ["Ga", 0.8333, 0.5, 0.4408], ["Ga", 0.0, 0.8333, 0.4408], ["Ga", 1.0, 0.3333, 0.4408], ["N", 0.0, 0.5, 0.4269], ["N", 0.1667, 0.8333, 0.4269], ["N", 0.0, 0.0, 0.4269], ["N", 0.1667, 0.3333, 0.4269], ["N", 0.3333, 0.6667, 0.4269], ["N", 0.3333, 0.1667, 0.4269], ["N", 0.5, 0.5, 0.4269], ["N", 0.6667, 0.8333, 0.4269], ["N", 0.5, 0.0, 0.4269], ["N", 0.6667, 0.3333, 0.4269], ["N", 0.8333, 0.6667, 0.4269], ["N", 0.8333, 0.1667, 0.4269], ["Ga", 0.0, 0.5, 0.3843], ["Ga", 0.1667, 0.8333, 0.3843], ["Ga", 0.0, 0.0, 0.3843], ["Ga", 0.1667, 0.3333, 0.3843], ["Ga", 0.3333, 0.6667, 0.3843], ["Ga", 0.3333, 0.1667, 0.3843], ["Ga", 0.5, 0.5, 0.3843], ["Ga", 0.6667, 0.8333, 0.3843], ["Ga", 0.5, 0.0, 0.3843], ["Ga", 0.6667, 0.3333, 0.3843], ["Ga", 0.8333, 0.6667, 0.3843], ["Ga", 0.8333, 0.1667, 0.3843], ["N", 0.1667, 0.6667, 0.3704], ["N", 0.3333, 1.0, 0.3704], ["N", 0.1667, 0.1667, 0.3704], ["N", 0.3333, 0.5, 0.3704], ["N", 0.5, 0.8333, 0.3704], ["N", 0.5, 0.3333, 0.3704], ["N", 0.6667, 0.6667, 0.3704], ["N", 0.8333, 1.0, 0.3704], ["N", 0.6667, 0.1667, 0.3704], ["N", 0.8333, 0.5, 0.3704], ["N", 0.0, 0.8333, 0.3704], ["N", 1.0, 0.3333, 0.3704], ["H", 0.3333, 1.0, 0.3482], ["H", 0.1667, 0.1667, 0.3482], ["H", 0.3333, 0.5, 0.3482], ["H", 0.5, 0.8333, 0.3482], ["H", 0.6667, 0.6667, 0.3482], ["H", 0.6667, 0.1667, 0.3482], ["H", 0.8333, 0.5, 0.3482], ["H", 0.0, 0.8333, 0.3482], ["H", 1.0, 0.3333, 0.3482], ["Ga", 0.0051, 0.5058, 0.0025], ["Ga", 0.1592, 0.8377, 0.9987], ["Ga", 0.9916, 0.9959, 0.0005], ["Ga", 0.1712, 0.3393, 0.9997], ["Ga", 0.3369, 0.6733, 0.0021], ["Ga", 0.3349, 0.1737, 0.0005], ["Ga", 0.5063, 0.5027, 0.998], ["Ga", 0.6624, 0.8403, 0.0], ["Ga", 0.4894, 0.0026, 0.9993], ["Ga", 0.671, 0.3401, 0.9987], ["Ga", 0.8336, 0.6679, 0.0036], ["Ga", 0.8332, 0.1728, 0.0015], ["N", 0.1691, 0.6752, 0.0139], ["N", 0.3256, 0.0034, 0.0142], ["N", 0.1612, 0.1672, 0.0126], ["N", 0.3392, 0.5045, 0.0137], ["N", 0.4988, 0.8406, 0.0148], ["N", 0.505, 0.3377, 0.0141], ["N", 0.6646, 0.6731, 0.0133], ["N", 0.8296, 0.0048, 0.0143], ["N", 0.6626, 0.1688, 0.0125], ["N", 0.8359, 0.5001, 0.0155], ["N", 0.9967, 0.8363, 0.0159], ["N", 0.0032, 0.3358, 0.0146], ["Ga", 0.1672, 0.6687, 0.0566], ["Ga", 0.332, 0.0001, 0.0563], ["Ga", 0.1658, 0.1665, 0.056], ["Ga", 0.3347, 0.5003, 0.0563], ["Ga", 0.5003, 0.8347, 0.0568], ["Ga", 0.5011, 0.3341, 0.0563], ["Ga", 0.6653, 0.6673, 0.0563], ["Ga", 0.8329, 0.0003, 0.0567], ["Ga", 0.6654, 0.1669, 0.0559], ["Ga", 0.8331, 0.4991, 0.0573], ["Ga", 0.0006, 0.8342, 0.0573], ["Ga", 0.0009, 0.3333, 0.0569], ["N", 0.0, 0.5, 0.0704], ["N", 0.1667, 0.8333, 0.0704], ["N", 0.0, 0.0, 0.0704], ["N", 0.1667, 0.3333, 0.0704], ["N", 0.3333, 0.6667, 0.0704], ["N", 0.3333, 0.1667, 0.0704], ["N", 0.5, 0.5, 0.0704], ["N", 0.6667, 0.8333, 0.0704], ["N", 0.5, 0.0, 0.0704], ["N", 0.6667, 0.3333, 0.0704], ["N", 0.8333, 0.6667, 0.0704], ["N", 0.8333, 0.1667, 0.0704], ["Ga", 0.0, 0.5, 0.113], ["Ga", 0.1667, 0.8333, 0.113], ["Ga", 0.0, 0.0, 0.113], ["Ga", 0.1667, 0.3333, 0.113], ["Ga", 0.3333, 0.6667, 0.113], ["Ga", 0.3333, 0.1667, 0.113], ["Ga", 0.5, 0.5, 0.113], ["Ga", 0.6667, 0.8333, 0.113], ["Ga", 0.5, 0.0, 0.113], ["Ga", 0.6667, 0.3333, 0.113], ["Ga", 0.8333, 0.6667, 0.113], ["Ga", 0.8333, 0.1667, 0.113], ["N", 0.1667, 0.6667, 0.1269], ["N", 0.3333, 1.0, 0.1269], ["N", 0.1667, 0.1667, 0.1269], ["N", 0.3333, 0.5, 0.1269], ["N", 0.5, 0.8333, 0.1269], ["N", 0.5, 0.3333, 0.1269], ["N", 0.6667, 0.6667, 0.1269], ["N", 0.8333, 1.0, 0.1269], ["N", 0.6667, 0.1667, 0.1269], ["N", 0.8333, 0.5, 0.1269], ["N", 0.0, 0.8333, 0.1269], ["N", 1.0, 0.3333, 0.1269], ["Ga", 0.1667, 0.6667, 0.1695], ["Ga", 0.3333, 1.0, 0.1695], ["Ga", 0.1667, 0.1667, 0.1695], ["Ga", 0.3333, 0.5, 0.1695], ["Ga", 0.5, 0.8333, 0.1695], ["Ga", 0.5, 0.3333, 0.1695], ["Ga", 0.6667, 0.6667, 0.1695], ["Ga", 0.8333, 1.0, 0.1695], ["Ga", 0.6667, 0.1667, 0.1695], ["Ga", 0.8333, 0.5, 0.1695], ["Ga", 0.0, 0.8333, 0.1695], ["Ga", 1.0, 0.3333, 0.1695], ["N", 0.0, 0.5, 0.1834], ["N", 0.1667, 0.8333, 0.1834], ["N", 0.0, 0.0, 0.1834], ["N", 0.1667, 0.3333, 0.1834], ["N", 0.3333, 0.6667, 0.1834], ["N", 0.3333, 0.1667, 0.1834], ["N", 0.5, 0.5, 0.1834], ["N", 0.6667, 0.8333, 0.1834], ["N", 0.5, 0.0, 0.1834], ["N", 0.6667, 0.3333, 0.1834], ["N", 0.8333, 0.6667, 0.1834], ["N", 0.8333, 0.1667, 0.1834], ["Ga", 0.0, 0.5, 0.226], ["Ga", 0.1667, 0.8333, 0.226], ["Ga", 0.0, 0.0, 0.226], ["Ga", 0.1667, 0.3333, 0.226], ["Ga", 0.3333, 0.6667, 0.226], ["Ga", 0.3333, 0.1667, 0.226], ["Ga", 0.5, 0.5, 0.226], ["Ga", 0.6667, 0.8333, 0.226], ["Ga", 0.5, 0.0, 0.226], ["Ga", 0.6667, 0.3333, 0.226], ["Ga", 0.8333, 0.6667, 0.226], ["Ga", 0.8333, 0.1667, 0.226], ["N", 0.1667, 0.6667, 0.2399], ["N", 0.3333, 1.0, 0.2399], ["N", 0.1667, 0.1667, 0.2399], ["N", 0.3333, 0.5, 0.2399], ["N", 0.5, 0.8333, 0.2399], ["N", 0.5, 0.3333, 0.2399], ["N", 0.6667, 0.6667, 0.2399], ["N", 0.8333, 1.0, 0.2399], ["N", 0.6667, 0.1667, 0.2399], ["N", 0.8333, 0.5, 0.2399], ["N", 0.0, 0.8333, 0.2399], ["N", 1.0, 0.3333, 0.2399], ["H", 0.3333, 1.0, 0.2621], ["H", 0.1667, 0.1667, 0.2621], ["H", 0.3333, 0.5, 0.2621], ["H", 0.5, 0.8333, 0.2621], ["H", 0.6667, 0.6667, 0.2621], ["H", 0.6667, 0.1667, 0.2621], ["H", 0.8333, 0.5, 0.2621], ["H", 0.0, 0.8333, 0.2621], ["H", 1.0, 0.3333, 0.2621], ["O", 0.1519, 0.8005, 0.65], ["O", 0.4619, 0.9095, 0.6539], ["O", 0.4769, 0.8658, 0.9081], ["O", 0.7139, 0.165, 0.8868], ["Al", 0.9393, 0.8064, 0.9419], ["Al", 0.1977, 0.5277, 0.9463], ["Al", 0.4064, 0.9407, 0.8858], ["O", 0.7605, 0.2767, 0.7985], ["Lu", 0.8119, 0.961, 0.8046], ["Al", 0.4575, 0.5241, 0.7184], ["Al", 0.7856, 0.2702, 0.76], ["O", 0.0034, 0.5733, 0.8046], ["Al", 0.6298, 0.3925, 0.7367], ["Al", 0.4613, 0.0608, 0.7566], ["Al", 0.1357, 0.4722, 0.6611], ["O", 0.9465, 0.2769, 0.7544], ["O", 0.0409, 0.1223, 0.8098], ["Al", 0.1075, 0.1804, 0.8451], ["O", 0.4065, 0.4416, 0.9079], ["O", 0.5857, 0.7829, 0.7499], ["Al", 0.3356, 0.3399, 0.9404], ["O", 0.119, 0.0064, 0.7083], ["O", 0.3868, 0.7528, 0.6983], ["Al", 0.1597, 0.5745, 0.8137], ["Al", 0.8686, 0.3539, 0.9464], ["Al", 0.2895, 0.7819, 0.6686], ["Lu", 0.322, 0.5332, 0.8773], ["O", 0.9003, 0.4166, 0.9112], ["O", 0.9212, 0.9483, 0.9619], ["O", 0.4335, 0.9696, 0.961], ["Lu", 0.546, 0.2544, 0.8041], ["O", 0.1647, 0.8706, 0.8296], ["O", 0.8133, 0.7689, 0.7972], ["Al", 0.1497, 0.9186, 0.7363], ["O", 0.1576, 0.5414, 0.8504], ["O", 0.81, 0.262, 0.7003], ["Lu", 0.2617, 0.0167, 0.9329], ["O", 0.8657, 0.0288, 0.9106], ["O", 0.1456, 0.24, 0.7521], ["O", 0.844, 0.1838, 0.9594], ["Al", 0.7597, 0.3669, 0.6827], ["Al", 0.1035, 0.8735, 0.8678], ["O", 0.6654, 0.428, 0.8988], ["O", 0.2945, 0.7412, 0.8022], ["Al", 0.8182, 0.0945, 0.8789], ["Al", 0.81, 0.123, 0.6841], ["O", 0.997, 0.7387, 0.7448], ["Al", 0.4743, 0.849, 0.9449], ["O", 0.6388, 0.0879, 0.752], ["O", 0.6446, 0.8872, 0.9601], ["O", 0.2182, 0.8327, 0.8875], ["O", 0.3527, 0.2185, 0.6518], ["O", 0.7471, 0.9754, 0.8497], ["Al", 0.5484, 0.8207, 0.6785], ["O", 0.9925, 0.4953, 0.6492], ["O", 0.502, 0.5472, 0.8056], ["O", 0.1065, 0.5495, 0.7434], ["O", 0.2162, 0.1893, 0.915], ["O", 0.8046, 0.4326, 0.7466], ["Al", 0.7009, 0.6816, 0.6673], ["Al", 0.9752, 0.9584, 0.6859], ["Al", 0.759, 0.3377, 0.8865], ["O", 0.3371, 0.1972, 0.9611], ["Lu", 0.7503, 0.7432, 0.7374], ["O", 0.6742, 0.9644, 0.7006], ["O", 0.3923, 0.3748, 0.6971], ["O", 0.7856, 0.6798, 0.9176], ["O", 0.6062, 0.3458, 0.7005], ["O", 0.8463, 0.4279, 0.855], ["O", 0.8057, 0.1256, 0.648], ["O", 0.8525, 0.6732, 0.6498], ["O", 0.5298, 0.2449, 0.7575], ["Al", 0.2363, 0.6059, 0.7146], ["O", 0.3178, 0.9449, 0.7375], ["O", 0.959, 0.1133, 0.6999], ["Al", 0.6948, 0.5205, 0.9407], ["O", 0.8363, 0.9895, 0.7532], ["O", 0.4962, 0.3294, 0.8415], ["O", 0.2799, 0.6322, 0.6483], ["O", 0.0023, 0.1889, 0.8723], ["O", 0.1656, 0.4401, 0.6964], ["Al", 0.1429, 0.4131, 0.7571], ["Lu", 0.4328, 0.6718, 0.7832], ["Al", 0.996, 0.6497, 0.6667], ["O", 0.2681, 0.3406, 0.8499], ["Al", 0.7738, 0.6208, 0.8816], ["O", 0.686, 0.6391, 0.8535], ["O", 0.8362, 0.7987, 0.6951], ["O", 0.3304, 0.5405, 0.7405], ["Al", 0.3909, 0.3844, 0.8218], ["O", 0.8763, 0.5431, 0.6953], ["O", 0.218, 0.3841, 0.9594], ["Al", 0.8412, 0.4402, 0.8173], ["O", 0.3446, 0.6809, 0.9611], ["O", 0.4629, 0.6965, 0.8546], ["O", 0.4125, 0.0973, 0.8977], ["Lu", 0.0138, 0.7726, 0.7941], ["O", 0.593, 0.8609, 0.8049], ["O", 0.113, 0.0406, 0.8638], ["Al", 0.6784, 0.6127, 0.8171], ["O", 0.1366, 0.6788, 0.6947], ["Al", 0.5631, 0.8631, 0.8429], ["Al", 0.9687, 0.5737, 0.7292], ["Lu", 0.0557, 0.5849, 0.8826], ["O", 0.5782, 0.6705, 0.6974], ["O", 0.1197, 0.9778, 0.771], ["O", 0.2057, 0.4704, 0.7928], ["Lu", 0.4265, 0.2879, 0.884], ["O", 0.4284, 0.0351, 0.7946], ["O", 0.1112, 0.8467, 0.9605], ["O", 0.454, 0.9423, 0.8486], ["O", 0.036, 0.0258, 0.6519], ["O", 0.1448, 0.3324, 0.646], ["Al", 0.6654, 0.9551, 0.7388], ["O", 0.7198, 0.4875, 0.8053], ["O", 0.6555, 0.8026, 0.6503], ["Lu", 0.1963, 0.2349, 0.6793], ["O", 0.6569, 0.3303, 0.6506], ["O", 0.8338, 0.6521, 0.9647], ["O", 0.7242, 0.3743, 0.9586], ["Al", 0.3334, 0.8994, 0.8191], ["O", 0.9525, 0.7048, 0.8701], ["O", 0.5272, 0.4754, 0.9584], ["O", 0.3324, 0.2502, 0.7966], ["O", 0.0307, 0.483, 0.9628], ["O", 0.197, 0.5541, 0.91], ["O", 0.5951, 0.5292, 0.7418], ["Al", 0.1687, 0.1488, 0.7819], ["Al", 0.5079, 0.3512, 0.6694], ["Al", 0.8141, 0.013, 0.9466], ["O", 0.5646, 0.5158, 0.6506], ["Al", 0.9736, 0.1471, 0.7381], ["Al", 0.0485, 0.0752, 0.8988], ["O", 0.0452, 0.9187, 0.9123]]}, "structure_after_r2scan": {"lattice_angstrom": [[9.567, 5.524, 0.0], [-9.567, 5.524, 0.0], [0.0, 0.0, 45.974]], "sites_fractional": [["Ga", 0.9975, 0.4963, 0.6074], ["Ga", 0.1653, 0.8304, 0.6098], ["Ga", 0.0028, 0.9998, 0.6121], ["Ga", 0.1661, 0.3283, 0.6067], ["Ga", 0.3297, 0.6602, 0.609], ["Ga", 0.3364, 0.1692, 0.612], ["Ga", 0.5096, 0.5004, 0.6107], ["Ga", 0.6682, 0.8318, 0.6098], ["Ga", 0.4975, 0.9866, 0.6148], ["Ga", 0.6664, 0.3274, 0.6105], ["Ga", 0.8364, 0.6657, 0.6095], ["Ga", 0.8319, 0.161, 0.61], ["N", 0.1653, 0.6642, 0.5948], ["N", 0.3363, 0.9993, 0.5991], ["N", 0.1687, 0.1622, 0.5961], ["N", 0.3391, 0.4974, 0.5966], ["N", 0.4989, 0.8271, 0.5965], ["N", 0.5023, 0.3317, 0.5962], ["N", 0.6711, 0.6669, 0.5958], ["N", 0.8361, 0.996, 0.5963], ["N", 0.6603, 0.1569, 0.5975], ["N", 0.8309, 0.4963, 0.5959], ["N", 0.0018, 0.834, 0.5964], ["N", 0.9972, 0.3294, 0.5951], ["Ga", 0.1666, 0.6668, 0.5531], ["Ga", 0.3349, 0.0006, 0.5553], ["Ga", 0.1669, 0.1649, 0.5539], ["Ga", 0.3352, 0.5004, 0.5539], ["Ga", 0.5002, 0.8336, 0.5542], ["Ga", 0.5001, 0.3331, 0.5542], ["Ga", 0.6672, 0.6668, 0.5538], ["Ga", 0.8342, 0.9993, 0.5541], ["Ga", 0.6648, 0.1646, 0.5548], ["Ga", 0.8323, 0.4994, 0.5536], ["Ga", 0.0003, 0.8341, 0.5541], ["Ga", 0.9988, 0.3324, 0.5531], ["N", 0.0, 0.5, 0.5399], ["N", 0.1667, 0.8333, 0.5399], ["N", 0.0, 0.0, 0.5399], ["N", 0.1667, 0.3333, 0.5399], ["N", 0.3333, 0.6667, 0.5399], ["N", 0.3333, 0.1667, 0.5399], ["N", 0.5, 0.5, 0.5399], ["N", 0.6667, 0.8333, 0.5399], ["N", 0.5, 0.0, 0.5399], ["N", 0.6667, 0.3333, 0.5399], ["N", 0.8333, 0.6667, 0.5399], ["N", 0.8333, 0.1667, 0.5399], ["Ga", 0.0, 0.5, 0.4973], ["Ga", 0.1667, 0.8333, 0.4973], ["Ga", 0.0, 0.0, 0.4973], ["Ga", 0.1667, 0.3333, 0.4973], ["Ga", 0.3333, 0.6667, 0.4973], ["Ga", 0.3333, 0.1667, 0.4973], ["Ga", 0.5, 0.5, 0.4973], ["Ga", 0.6667, 0.8333, 0.4973], ["Ga", 0.5, 0.0, 0.4973], ["Ga", 0.6667, 0.3333, 0.4973], ["Ga", 0.8333, 0.6667, 0.4973], ["Ga", 0.8333, 0.1667, 0.4973], ["N", 0.1667, 0.6667, 0.4834], ["N", 0.3333, 1.0, 0.4834], ["N", 0.1667, 0.1667, 0.4834], ["N", 0.3333, 0.5, 0.4834], ["N", 0.5, 0.8333, 0.4834], ["N", 0.5, 0.3333, 0.4834], ["N", 0.6667, 0.6667, 0.4834], ["N", 0.8333, 1.0, 0.4834], ["N", 0.6667, 0.1667, 0.4834], ["N", 0.8333, 0.5, 0.4834], ["N", 0.0, 0.8333, 0.4834], ["N", 1.0, 0.3333, 0.4834], ["Ga", 0.1667, 0.6667, 0.4408], ["Ga", 0.3333, 1.0, 0.4408], ["Ga", 0.1667, 0.1667, 0.4408], ["Ga", 0.3333, 0.5, 0.4408], ["Ga", 0.5, 0.8333, 0.4408], ["Ga", 0.5, 0.3333, 0.4408], ["Ga", 0.6667, 0.6667, 0.4408], ["Ga", 0.8333, 1.0, 0.4408], ["Ga", 0.6667, 0.1667, 0.4408], ["Ga", 0.8333, 0.5, 0.4408], ["Ga", 0.0, 0.8333, 0.4408], ["Ga", 1.0, 0.3333, 0.4408], ["N", 0.0, 0.5, 0.4269], ["N", 0.1667, 0.8333, 0.4269], ["N", 0.0, 0.0, 0.4269], ["N", 0.1667, 0.3333, 0.4269], ["N", 0.3333, 0.6667, 0.4269], ["N", 0.3333, 0.1667, 0.4269], ["N", 0.5, 0.5, 0.4269], ["N", 0.6667, 0.8333, 0.4269], ["N", 0.5, 0.0, 0.4269], ["N", 0.6667, 0.3333, 0.4269], ["N", 0.8333, 0.6667, 0.4269], ["N", 0.8333, 0.1667, 0.4269], ["Ga", 0.0, 0.5, 0.3843], ["Ga", 0.1667, 0.8333, 0.3843], ["Ga", 0.0, 0.0, 0.3843], ["Ga", 0.1667, 0.3333, 0.3843], ["Ga", 0.3333, 0.6667, 0.3843], ["Ga", 0.3333, 0.1667, 0.3843], ["Ga", 0.5, 0.5, 0.3843], ["Ga", 0.6667, 0.8333, 0.3843], ["Ga", 0.5, 0.0, 0.3843], ["Ga", 0.6667, 0.3333, 0.3843], ["Ga", 0.8333, 0.6667, 0.3843], ["Ga", 0.8333, 0.1667, 0.3843], ["N", 0.1667, 0.6667, 0.3704], ["N", 0.3333, 1.0, 0.3704], ["N", 0.1667, 0.1667, 0.3704], ["N", 0.3333, 0.5, 0.3704], ["N", 0.5, 0.8333, 0.3704], ["N", 0.5, 0.3333, 0.3704], ["N", 0.6667, 0.6667, 0.3704], ["N", 0.8333, 1.0, 0.3704], ["N", 0.6667, 0.1667, 0.3704], ["N", 0.8333, 0.5, 0.3704], ["N", 0.0, 0.8333, 0.3704], ["N", 1.0, 0.3333, 0.3704], ["H", 0.3333, 1.0, 0.3482], ["H", 0.1667, 0.1667, 0.3482], ["H", 0.3333, 0.5, 0.3482], ["H", 0.5, 0.8333, 0.3482], ["H", 0.6667, 0.6667, 0.3482], ["H", 0.6667, 0.1667, 0.3482], ["H", 0.8333, 0.5, 0.3482], ["H", 0.0, 0.8333, 0.3482], ["H", 1.0, 0.3333, 0.3482], ["Ga", 0.0051, 0.5051, 0.0021], ["Ga", 0.1592, 0.8368, 0.9984], ["Ga", 0.9918, 0.9951, 0.0002], ["Ga", 0.1711, 0.3381, 0.9995], ["Ga", 0.337, 0.6723, 0.0018], ["Ga", 0.3352, 0.1731, 0.0002], ["Ga", 0.5065, 0.5021, 0.9978], ["Ga", 0.6628, 0.8398, 0.9999], ["Ga", 0.4893, 0.0016, 0.9989], ["Ga", 0.6709, 0.3396, 0.9984], ["Ga", 0.8339, 0.6678, 0.0035], ["Ga", 0.8333, 0.1719, 0.0011], ["N", 0.1692, 0.6742, 0.0137], ["N", 0.3259, 0.0028, 0.014], ["N", 0.1617, 0.1667, 0.0125], ["N", 0.3391, 0.5036, 0.0135], ["N", 0.499, 0.8398, 0.0146], ["N", 0.5053, 0.3374, 0.0139], ["N", 0.6647, 0.6727, 0.0133], ["N", 0.83, 0.0044, 0.0142], ["N", 0.6629, 0.1683, 0.0123], ["N", 0.8362, 0.4998, 0.0152], ["N", 0.9973, 0.8361, 0.0158], ["N", 0.0033, 0.3351, 0.0144], ["Ga", 0.1671, 0.6686, 0.0564], ["Ga", 0.332, 0.0001, 0.0561], ["Ga", 0.1658, 0.1665, 0.0558], ["Ga", 0.3348, 0.5003, 0.0562], ["Ga", 0.5002, 0.8347, 0.0567], ["Ga", 0.5012, 0.3341, 0.0562], ["Ga", 0.6652, 0.6672, 0.0562], ["Ga", 0.8329, 0.0003, 0.0566], ["Ga", 0.6653, 0.1669, 0.0557], ["Ga", 0.8332, 0.4991, 0.0571], ["Ga", 0.0006, 0.8342, 0.0572], ["Ga", 0.0009, 0.3332, 0.0568], ["N", 0.0, 0.5, 0.0704], ["N", 0.1667, 0.8333, 0.0704], ["N", 0.0, 0.0, 0.0704], ["N", 0.1667, 0.3333, 0.0704], ["N", 0.3333, 0.6667, 0.0704], ["N", 0.3333, 0.1667, 0.0704], ["N", 0.5, 0.5, 0.0704], ["N", 0.6667, 0.8333, 0.0704], ["N", 0.5, 0.0, 0.0704], ["N", 0.6667, 0.3333, 0.0704], ["N", 0.8333, 0.6667, 0.0704], ["N", 0.8333, 0.1667, 0.0704], ["Ga", 0.0, 0.5, 0.113], ["Ga", 0.1667, 0.8333, 0.113], ["Ga", 0.0, 0.0, 0.113], ["Ga", 0.1667, 0.3333, 0.113], ["Ga", 0.3333, 0.6667, 0.113], ["Ga", 0.3333, 0.1667, 0.113], ["Ga", 0.5, 0.5, 0.113], ["Ga", 0.6667, 0.8333, 0.113], ["Ga", 0.5, 0.0, 0.113], ["Ga", 0.6667, 0.3333, 0.113], ["Ga", 0.8333, 0.6667, 0.113], ["Ga", 0.8333, 0.1667, 0.113], ["N", 0.1667, 0.6667, 0.1269], ["N", 0.3333, 1.0, 0.1269], ["N", 0.1667, 0.1667, 0.1269], ["N", 0.3333, 0.5, 0.1269], ["N", 0.5, 0.8333, 0.1269], ["N", 0.5, 0.3333, 0.1269], ["N", 0.6667, 0.6667, 0.1269], ["N", 0.8333, 1.0, 0.1269], ["N", 0.6667, 0.1667, 0.1269], ["N", 0.8333, 0.5, 0.1269], ["N", 0.0, 0.8333, 0.1269], ["N", 1.0, 0.3333, 0.1269], ["Ga", 0.1667, 0.6667, 0.1695], ["Ga", 0.3333, 1.0, 0.1695], ["Ga", 0.1667, 0.1667, 0.1695], ["Ga", 0.3333, 0.5, 0.1695], ["Ga", 0.5, 0.8333, 0.1695], ["Ga", 0.5, 0.3333, 0.1695], ["Ga", 0.6667, 0.6667, 0.1695], ["Ga", 0.8333, 1.0, 0.1695], ["Ga", 0.6667, 0.1667, 0.1695], ["Ga", 0.8333, 0.5, 0.1695], ["Ga", 0.0, 0.8333, 0.1695], ["Ga", 1.0, 0.3333, 0.1695], ["N", 0.0, 0.5, 0.1834], ["N", 0.1667, 0.8333, 0.1834], ["N", 0.0, 0.0, 0.1834], ["N", 0.1667, 0.3333, 0.1834], ["N", 0.3333, 0.6667, 0.1834], ["N", 0.3333, 0.1667, 0.1834], ["N", 0.5, 0.5, 0.1834], ["N", 0.6667, 0.8333, 0.1834], ["N", 0.5, 0.0, 0.1834], ["N", 0.6667, 0.3333, 0.1834], ["N", 0.8333, 0.6667, 0.1834], ["N", 0.8333, 0.1667, 0.1834], ["Ga", 0.0, 0.5, 0.226], ["Ga", 0.1667, 0.8333, 0.226], ["Ga", 0.0, 0.0, 0.226], ["Ga", 0.1667, 0.3333, 0.226], ["Ga", 0.3333, 0.6667, 0.226], ["Ga", 0.3333, 0.1667, 0.226], ["Ga", 0.5, 0.5, 0.226], ["Ga", 0.6667, 0.8333, 0.226], ["Ga", 0.5, 0.0, 0.226], ["Ga", 0.6667, 0.3333, 0.226], ["Ga", 0.8333, 0.6667, 0.226], ["Ga", 0.8333, 0.1667, 0.226], ["N", 0.1667, 0.6667, 0.2399], ["N", 0.3333, 1.0, 0.2399], ["N", 0.1667, 0.1667, 0.2399], ["N", 0.3333, 0.5, 0.2399], ["N", 0.5, 0.8333, 0.2399], ["N", 0.5, 0.3333, 0.2399], ["N", 0.6667, 0.6667, 0.2399], ["N", 0.8333, 1.0, 0.2399], ["N", 0.6667, 0.1667, 0.2399], ["N", 0.8333, 0.5, 0.2399], ["N", 0.0, 0.8333, 0.2399], ["N", 1.0, 0.3333, 0.2399], ["H", 0.3333, 1.0, 0.2621], ["H", 0.1667, 0.1667, 0.2621], ["H", 0.3333, 0.5, 0.2621], ["H", 0.5, 0.8333, 0.2621], ["H", 0.6667, 0.6667, 0.2621], ["H", 0.6667, 0.1667, 0.2621], ["H", 0.8333, 0.5, 0.2621], ["H", 0.0, 0.8333, 0.2621], ["H", 1.0, 0.3333, 0.2621], ["O", 0.1505, 0.7975, 0.6496], ["O", 0.4599, 0.9072, 0.6533], ["O", 0.4802, 0.8646, 0.908], ["O", 0.716, 0.1623, 0.8858], ["Al", 0.9403, 0.8046, 0.9415], ["Al", 0.1975, 0.525, 0.9461], ["Al", 0.4075, 0.9355, 0.8853], ["O", 0.7628, 0.2716, 0.7975], ["Lu", 0.8118, 0.9571, 0.8038], ["Al", 0.4588, 0.5246, 0.7176], ["Al", 0.7851, 0.2652, 0.7589], ["O", 0.0056, 0.5693, 0.8037], ["Al", 0.6294, 0.3897, 0.7365], ["Al", 0.4621, 0.0569, 0.7558], ["Al", 0.1358, 0.4706, 0.661], ["O", 0.9478, 0.2751, 0.7536], ["O", 0.0419, 0.1177, 0.8093], ["Al", 0.1088, 0.1752, 0.8446], ["O", 0.4073, 0.4368, 0.9077], ["O", 0.5903, 0.7767, 0.7494], ["Al", 0.3331, 0.335, 0.9398], ["O", 0.1155, 0.0009, 0.7074], ["O", 0.3843, 0.7541, 0.6984], ["Al", 0.1611, 0.5692, 0.8129], ["Al", 0.8678, 0.3519, 0.946], ["Al", 0.2884, 0.7819, 0.6687], ["Lu", 0.3208, 0.5259, 0.8767], ["O", 0.8999, 0.4141, 0.9109], ["O", 0.9225, 0.9475, 0.9616], ["O", 0.4341, 0.9674, 0.9606], ["Lu", 0.5478, 0.2471, 0.804], ["O", 0.1678, 0.8665, 0.829], ["O", 0.8128, 0.7628, 0.7947], ["Al", 0.1492, 0.9158, 0.7355], ["O", 0.1598, 0.5378, 0.8498], ["O", 0.8044, 0.2561, 0.701], ["Lu", 0.2627, 0.0141, 0.9324], ["O", 0.8663, 0.0252, 0.9103], ["O", 0.1463, 0.236, 0.7512], ["O", 0.8439, 0.182, 0.959], ["Al", 0.7564, 0.3614, 0.6828], ["Al", 0.1062, 0.8694, 0.8669], ["O", 0.667, 0.425, 0.8968], ["O", 0.2962, 0.7357, 0.8015], ["Al", 0.82, 0.0911, 0.8784], ["Al", 0.8066, 0.1199, 0.684], ["O", 0.9946, 0.735, 0.7442], ["Al", 0.4751, 0.8466, 0.9446], ["O", 0.6385, 0.0811, 0.7514], ["O", 0.6454, 0.885, 0.9599], ["O", 0.2199, 0.8281, 0.8869], ["O", 0.3517, 0.2167, 0.6514], ["O", 0.7486, 0.9722, 0.8494], ["Al", 0.5453, 0.814, 0.6784], ["O", 0.9941, 0.4956, 0.6487], ["O", 0.5041, 0.5402, 0.8048], ["O", 0.106, 0.5473, 0.7432], ["O", 0.2161, 0.1847, 0.9147], ["O", 0.8044, 0.4293, 0.7462], ["Al", 0.698, 0.6803, 0.6675], ["Al", 0.9689, 0.953, 0.6858], ["Al", 0.7619, 0.335, 0.8854], ["O", 0.3382, 0.1955, 0.9608], ["Lu", 0.7637, 0.7421, 0.7407], ["O", 0.672, 0.9606, 0.6999], ["O", 0.3917, 0.3725, 0.6967], ["O", 0.7871, 0.6756, 0.917], ["O", 0.6041, 0.3421, 0.7003], ["O", 0.8509, 0.4235, 0.8541], ["O", 0.8087, 0.1321, 0.6479], ["O", 0.853, 0.6753, 0.6501], ["O", 0.5313, 0.2412, 0.7572], ["Al", 0.2359, 0.6057, 0.7146], ["O", 0.3178, 0.9446, 0.7364], ["O", 0.9558, 0.1096, 0.6996], ["Al", 0.6959, 0.5211, 0.9409], ["O", 0.8377, 0.9873, 0.753], ["O", 0.4978, 0.3257, 0.8409], ["O", 0.2793, 0.6311, 0.6483], ["O", 0.004, 0.1841, 0.8718], ["O", 0.1633, 0.4395, 0.6964], ["Al", 0.1432, 0.4102, 0.7564], ["Lu", 0.4344, 0.6653, 0.7826], ["Al", 0.9946, 0.6478, 0.6668], ["O", 0.2692, 0.3352, 0.8491], ["Al", 0.7761, 0.6185, 0.8808], ["O", 0.6967, 0.6436, 0.852], ["O", 0.8296, 0.7946, 0.6965], ["O", 0.3311, 0.5388, 0.7398], ["Al", 0.3914, 0.3782, 0.8209], ["O", 0.8747, 0.5378, 0.6948], ["O", 0.2171, 0.381, 0.9591], ["Al", 0.844, 0.4353, 0.8163], ["O", 0.3442, 0.6788, 0.9608], ["O", 0.4663, 0.6904, 0.8552], ["O", 0.4134, 0.0927, 0.8968], ["Lu", 0.0161, 0.7685, 0.7935], ["O", 0.5932, 0.8515, 0.8051], ["O", 0.113, 0.0347, 0.8632], ["Al", 0.6803, 0.6074, 0.816], ["O", 0.1338, 0.6782, 0.6948], ["Al", 0.5652, 0.8561, 0.8431], ["Al", 0.9681, 0.5697, 0.7286], ["Lu", 0.0577, 0.5817, 0.882], ["O", 0.5655, 0.6657, 0.6946], ["O", 0.118, 0.9732, 0.7701], ["O", 0.2074, 0.4655, 0.792], ["Lu", 0.4327, 0.2863, 0.8837], ["O", 0.4291, 0.0284, 0.7938], ["O", 0.1121, 0.8436, 0.9602], ["O", 0.4554, 0.9354, 0.8482], ["O", 0.0308, 0.0207, 0.6518], ["O", 0.1473, 0.332, 0.646], ["Al", 0.6652, 0.948, 0.738], ["O", 0.7217, 0.482, 0.8047], ["O", 0.658, 0.8041, 0.6498], ["Lu", 0.1946, 0.2298, 0.6794], ["O", 0.6556, 0.3267, 0.6504], ["O", 0.834, 0.6528, 0.9646], ["O", 0.7244, 0.3739, 0.9582], ["Al", 0.3358, 0.8934, 0.8185], ["O", 0.9551, 0.7016, 0.8698], ["O", 0.5283, 0.4755, 0.9583], ["O", 0.3335, 0.2439, 0.7958], ["O", 0.0305, 0.4811, 0.9624], ["O", 0.1967, 0.5486, 0.9097], ["O", 0.5989, 0.5299, 0.7402], ["Al", 0.1691, 0.1448, 0.7812], ["Al", 0.5069, 0.3489, 0.6693], ["Al", 0.8147, 0.0111, 0.9461], ["O", 0.5665, 0.5133, 0.6501], ["Al", 0.9737, 0.1447, 0.7378], ["Al", 0.0491, 0.0709, 0.8983], ["O", 0.046, 0.9151, 0.9121]]}, "definitions": "The barrier for holes is the channel's valence edge less the insulator's, and that for electrons is the insulator's conduction edge less the channel's. By our own rule, the glass's valence edge passes over one filled level for every 20 anions, which in oxides usually puts it 0.2 to 0.7 eV under the highest, and with nitrogen can put it further. Its conduction edge passes over up to as many empty levels that are spread over fewer than ten atoms.", "run_times": ["r²SCAN and HSE06 on the channel's crystal (4 atoms): 11 s on 16 vCPUs (Intel Xeon).", "melt, quench and vibrations of the glass with PET-MAD, 6 runs (115 atoms): 2,633 to 2,758 s each on 4 vCPUs (AMD EPYC).", "r²SCAN relaxation of the glass in the DFT code, 6 runs (115 atoms): 88 to 269 s each on 16 vCPUs (AMD EPYC).", "levels of the glass in the DFT code, once with HSE06 and twice with dielectric-dependent PBE0, 6 runs (115 atoms): 212 to 676 s each on 16 vCPUs (AMD EPYC, Intel Xeon).", "melt and quench of the insulator on the channel with PET-MAD, 10 runs (302 atoms): 816 to 1,777 s each on 16 vCPUs (AMD EPYC, Intel Xeon).", "r²SCAN relaxation of the stack in the DFT code, 10 runs (392 atoms): 327 to 624 s each on 16 vCPUs (AMD EPYC, Intel Xeon)."]}